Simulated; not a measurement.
{"formula": "EuGe2", "space_group": "Cmmm", "property": "surface energy and work function", "of": {"face": "(1 1 0)", "termination": "half a plane of Eu, with Ge at 1.26 Å beneath it as cut"}, "method": {"name": "r²SCAN on a slab", "program": "dft", "known_error": "In our r²SCAN tests on four faces of Fe and Ni, work functions were 0.25 to 1.0 eV too low, and Fe's mean surface energy matched measurement; other magnets' are untested."}, "notes": ["The slab was started in the crystal's magnetic order, and no other was tried at the face.", "The surface stress is rough: in our test on one face of a metal, it went from 0.8 to 1.9 N/m with the mesh and the thickness.", "The moments are sizes, for each element's outermost atoms, however deep those lie. Each is within a sphere whose radius is about 0.4 of its atom's shortest bond, so a change in that bond at the face changes the value by that alone.", "The cut leaves half of one plane on each side, and a face that ends in a whole plane can have very different values.", "The cut breaks 32.7 Eu–Ge (3.19 to 3.37 Å) and 5.5 Ge–Ge (2.54 Å) bonds per nm², for the two new faces together.", "The slab is bare and stoichiometric. A learned potential (PET-OMat) chose its cut and starting positions, from which r²SCAN relaxed it. A reconstruction may have been missed, and no other thickness was tried.", "The remaining notes are on the crystal's structure and ground state.", "r²SCAN puts Eu's filled 4f levels too high, which narrows the gap of a compound of divalent Eu or closes it, and its volume can be 5% too small.", "r²SCAN can choose the wrong magnetic order in a metal."], "values": {"surface_energy_J_per_m2": 0.74, "work_function_eV": 2.53, "tensile_surface_stress_averaged_over_directions_N_per_m": 0.2, "outer_atoms_move_out_from_slab_middle_A": {"Eu": -0.57}, "moment_within_spheres_of_topmost_atoms_μB": {"Eu": 6.85}, "their_moment_within_spheres_in_the_crystal_μB": {"Eu": 6.79}}, "structure": {"cell": {"a": 4.565, "b": 7.216, "c": 4.297}, "sites": [["Eu", "2a", 0, 0, 0], ["Ge", "4j", 0, 0.3275, 0.5]], "relaxed_in": "r²SCAN", "starting_structure": "a calculated one from the Materials Project", "slab": {"atoms": 18, "thickness_A": 11.6, "surface_cell": {"a": 4.3, "b": 8.54, "gamma": 90.0}}}, "ground_state": {"method": "r²SCAN", "program": "dft", "energy_above_hull_meV_per_atom": 54, "magnetic_order": "antiferromagnetic"}, "notes_on_the_results": {"notes": ["Another cut of this face gives 0.76 J/m².", "The remaining notes are on the crystal's structure and ground state.", "The crystal's relaxation began in space group P-3m1 with 3 atoms in the primitive cell, and didn't keep that symmetry.", "The crystal lies 54 meV per atom above another structure of this formula, one from the Materials Project in space group P-3m1."]}, "run_times": {"this_property": ["The learned potential PET-OMat, first guess at the structure, which DFT may not use (6 atoms): 14 s on 4 vCPUs (AMD EPYC).", "The learned potential PET-OMat, screening and relaxations of candidate slabs, 3 runs (at most 96 atoms): from 25 s (1 face) to 2.3 min (13 faces) on 16 vCPUs (AMD EPYC), summing to 3.6 min.", "r²SCAN relaxation in a fixed cell, 5 runs (spin-polarised, cell with vacuum): from 32 s (18 atoms, 45 k-points, 5 steps) to 4.4 min (18 atoms, 45 k-points, 6 steps) on 16 vCPUs, summing to 10 min.", "r²SCAN single point, 9 runs (spin-polarised): from 12 s (6 atoms, 1,536 k-points) to 3.3 min (36 atoms, 48 k-points, cell with vacuum) on 16 vCPUs, summing to 8.8 min.", "Together these used 6.0 vCPU-hours.", "These runs were for 5 cuts of its faces together."]}}